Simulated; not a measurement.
{"formula": "CaLaAuIn", "space_group": "F-43m", "property": "relaxed structure and formation energy", "method": {"name": "r²SCAN", "program": "dft", "known_error": "On alloys and other crystals with few anions or none in our tests, it missed measured formation enthalpies by 0.05 eV per atom and volumes by 1.5% on average. Its competing phases and elements may have used any of our builds. Put on one zero, their energies agreed within 0.13 meV per atom in nine of ten, but about one magnetic run in fifty ended in another state."}, "notes": ["A learned potential took the relaxation's first steps, and DFT finished it. No distortion of lower symmetry was looked for, except any that an order of spins or orbitals brings, so the crystal may be unstable against one.", "The values with spin–orbit coupling rest on a further run, with no atom moved. All the others leave it out.", "The hull is built from a list of measured and predicted phases of these elements, in the same method. Most of those were relaxed by a learned potential and then loosely by DFT, which in a few left the potential's cell as it was.", "In our tests the cohesive energies of 22 transition metals missed by 0.4 eV per atom on average, and a compound carries its elements' errors in proportion.", "The states at the Fermi level are averaged over about 0.1 eV.", "Our list of phases has no other structure of this formula, so none was compared."], "values": {"formation_energy_eV_per_atom": -0.707, "energy_above_hull_meV_per_atom": 51, "cohesive_energy_eV_per_atom": 3.67, "band_gap_eV": 0.0, "states_at_fermi_level_per_eV_per_atom": 0.67, "unenhanced_sommerfeld_coefficient_mJ_per_K2_per_mol_of_atoms": 1.57, "density_g_per_cm3": 7.4, "volume_Å3_per_atom": 27.55, "magnetic_order": "none", "formation_energy_with_spin_orbit_eV_per_atom": -0.709, "band_gap_with_spin_orbit_eV": 0.0, "states_at_fermi_level_with_spin_orbit_per_eV_per_atom": 0.68, "dimensions_of_bonding": 3, "is_polar": false, "nearest_neighbours_Å": {"Ca–In": 3.3, "La–Au": 3.3}, "neighbours": {"Ca": "4 In at 3.30 Å, 4 Au at 3.30 Å and 6 La at 3.81 Å", "La": "4 Au at 3.30 Å, 4 In at 3.30 Å and 6 Ca at 3.81 Å", "Au": "4 La at 3.30 Å and 4 Ca at 3.30 Å", "In": "4 Ca at 3.30 Å and 4 La at 3.30 Å"}, "shortest_distances_of_other_pairs_Å": {"Au–In": 3.81}, "lowest_mixture_of_other_formulas": [{"formula": "La11Au4In9", "space_group": "Cmmm", "share_of_atoms": 0.462, "formation_energy_eV_per_atom": -0.762, "structure_is_from": "Alexandria"}, {"formula": "CaAu", "space_group": "P2_1/m", "share_of_atoms": 0.346, "formation_energy_eV_per_atom": -0.853, "structure_is_by_analogy": true}, {"formula": "CaLaIn", "space_group": "P6_3/mmc", "share_of_atoms": 0.115, "formation_energy_eV_per_atom": -0.569, "structure_is_from": "OQMD"}, {"formula": "CaIn", "space_group": "I4/mmm", "share_of_atoms": 0.077, "formation_energy_eV_per_atom": -0.586, "structure_is_from": "the Materials Project"}], "energy_above_that_mixture_meV_per_atom": 51}, "structure": {"cell": {"a": 7.61}, "sites": [["Ca", "4a", 0, 0, 0], ["La", "4b", 0.5, 0.5, 0.5], ["Au", "4c", 0.25, 0.25, 0.25], ["In", "4d", 0.75, 0.75, 0.75]], "relaxed_in": "r²SCAN", "before_relaxation": {"source": "a calculated one from the Alexandria database", "space_group": "F-43m", "cell": {"a": 7.632}, "sites": [["Ca", "4a", 0, 0, 0], ["La", "4b", 0.5, 0.5, 0.5], ["Au", "4c", 0.25, 0.25, 0.25], ["In", "4d", 0.75, 0.75, 0.75]]}}, "notes_on_the_results": {"notes": ["The formation energy is relative to fcc Ca, double hcp La, fcc Au and tetragonal In.", "No lower state came from starting with parallel or opposed spins."]}, "run_times": {"relaxation_and_ground_state": ["The learned potential PET-MAD, first guess at the structure, which DFT may not use (4 atoms): 15 s on 4 vCPUs (AMD EPYC).", "r²SCAN single point, 9 runs: from 5 s (4 atoms, 7×7×7 k-mesh, light settings) to 30 s (8 atoms, 216 k-points, spin-polarised, light settings) on 4 vCPUs (AMD EPYC), summing to 1.9 min.", "r²SCAN relaxation, 2 runs (4 atoms, 4 steps): 8 s (7×7×7 k-mesh) and 19 s (2,000 k-points) on 4 vCPUs (AMD EPYC).", "r²SCAN single point with band energies (4 atoms, 432 k-points, bands at 72 k-points): 12 s on 4 vCPUs (AMD EPYC).", "r²SCAN single point with density of states (4 atoms, 11×11×11 k-mesh): 13 s on 4 vCPUs (AMD EPYC).", "r²SCAN+SOC single point with density of states (4 atoms, 11×11×11 k-mesh): 13 s on 16 vCPUs (AMD EPYC).", "Together these used 15 vCPU-minutes."]}}